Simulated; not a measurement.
{"title": "Ag dissolved in β-Ta", "series": ["Ag in elemental metals, between the sites", "Ag in elemental metals, on the host's site", "Guests in β-Ta, between the sites", "Guests in β-Ta, on the host's site"], "method": "Plane-wave PAW DFT in our DFT code, in a neutral periodic cell of the ideal crystal, of fixed size, at 0 K, with no zero-point energy or spin–orbit coupling. The learned potential PET-OMat-S 1.0 proposed starting structures, and gives none of the values. r²SCAN relaxed them with quicker settings: a 2×2×2 k-mesh, a smearing of 0.2 eV, coarser grids, larger cores for a host's late metals, and plane waves that fade out around 390 eV. r²SCAN's energies are single points at those structures, on a 5×5×5 mesh (interpolated from a coarser one) with that cutoff at 450 eV and a search for lower electronic and magnetic states, and are extrapolated from a smearing of 0.1 eV to none. PBEsol, RPBE and optB86b-vdW gave single points on the coarse mesh, with spin only where r²SCAN has moments and with those structures stretched to each one's own lattice, and take r²SCAN's correction for the mesh. Tantalum has 13 valence electrons.", "definitions": "A solution energy is that of putting one guest atom in the crystal, and is positive where that costs energy. The guest comes from face-centred cubic Ag. A removed host atom joins the host. A relaxation volume is by how much the defect would swell the crystal at a fixed shape (which the bulk modulus also assumes), from the cell's pressure. The strain energy is roughly what that swelling would take off the solution energy, and hasn't been taken off. A route's highest saddle includes the making of any vacancy, and so is its activation energy in equilibrium, along its easiest direction. Routes and sites that aren't listed aren't compared, and may be lower.", "known_errors": "These solution energies haven't been checked against measurements. Fast diffusers' activation energies in Ti and Zr were on average 24% off the measured ones. That misses our mark for the values. In tests, a final mesh 1.6 times as dense moved 9 solution energies by 0.03 eV on average (0.9% of their size, and 0.06 eV at most). Cells of twice the size moved 15 solution energies by 0.05 eV on average (1.4% of their size, and 0.19 eV at most). VASP in our DFT code's place moved 9 solution energies by 0.01 eV on average (0.3% of their size, and 0.03 eV at most).", "doubts": ["Some of these results are doubtful; see the notes after them."], "host": {"name": "β-Ta", "structure": "σ type (the β phase)", "space_group": "P4_2/mnm (136)", "r²SCAN lattice constants, Å": [10.209, 10.209, 5.304], "r²SCAN bulk modulus, GPa": 203, "supercell": "120 sites, at least 14.44 Å from their images"}, "sites": {"on the Ta site": {"solution energy, eV": {"r²SCAN": 0.79, "PBEsol": 0.55, "RPBE": 0.8, "optB86b-vdW": 0.63}, "agreement": "r²SCAN, PBEsol, RPBE and optB86b-vdW put it from 0.55 to 0.80 eV, a spread of 32% of r²SCAN's value.", "in r²SCAN": {"guest's nearest atoms' distances, Å": {"Ta": [2.71, 2.77, 2.87, 2.87, 2.88, 2.9, 2.99, 2.99, 3.0, 3.0, 3.17, 3.17]}, "guest's Bader charge, e": -1.25, "guest's Bader volume, Å³": 19.8, "guest's moment, μB": 0.0, "relaxation volume, Å³": -2.9, "those distances in the perfect crystal, Å": {"Ta": [2.75, 2.79, 2.86, 2.89, 2.9, 2.9, 2.95, 2.95, 2.98, 2.98, 3.12, 3.12]}, "guest's distance from the site, Å": 0.01, "largest move of a host atom, Å": 0.06, "strain energy of the fixed cell, eV": 0.0, "atoms around the guest (x y z from it, Å)": "Ta 0.67 -2.63 0.00; Ta -1.96 -1.96 0.00; Ta 0.32 1.11 2.62; Ta 0.32 1.11 -2.62; Ta -0.61 2.81 0.00; Ta 1.98 2.12 0.00; Ta -2.61 0.64 -1.30; Ta -2.61 0.64 1.30; Ta 2.58 -0.78 -1.31; Ta 2.58 -0.78 1.31; Ta -0.40 -1.60 2.71; Ta -0.40 -1.60 -2.71", "each Wyckoff site's energy over the lowest, with the quicker settings, eV": [["2a", 0.4], ["4f", 1.29], ["8i", 0.65], ["8i", 0.0], ["8j", 0.9]]}}, "added, as an interstitial": {"solution energy, eV": {"r²SCAN": 4.43, "PBEsol": 4.24, "RPBE": 4.29, "optB86b-vdW": 4.21}, "agreement": "r²SCAN, PBEsol, RPBE and optB86b-vdW put it from 4.21 to 4.43 eV, a spread of 5% of r²SCAN's value.", "in r²SCAN": {"form": "The guest lies off the sites, 1.87 Å from the nearest.", "guest's nearest atoms' distances, Å": {"Ta": [2.43, 2.43, 2.55, 2.55, 2.88, 2.9]}, "guest's Bader charge, e": -1.14, "guest's Bader volume, Å³": 18.8, "guest's moment, μB": 0.0, "relaxation volume, Å³": 22.3, "atoms around the guest (x y z from it, Å)": "Ta 0.52 -2.37 0.02; Ta -2.38 0.52 0.02; Ta 1.47 1.47 -1.47; Ta 1.46 1.47 1.49; Ta -0.77 -0.77 -2.66; Ta -0.77 -0.77 2.68; Ta 3.04 -1.11 0.02; Ta -1.11 3.04 0.02", "strain energy of the fixed cell, eV": 0.14}}}, "compared": {"lowest of these sites": {"r²SCAN": "Ta site", "PBEsol": "Ta site", "RPBE": "Ta site", "optB86b-vdW": "Ta site"}, "each route's highest saddle over the guest on its lowest site, eV": {"as an interstitial": {"r²SCAN": 4.74, "PBEsol": 4.63, "RPBE": 4.58, "optB86b-vdW": 4.52}}}, "notes_on_the_results": {"doubts": ["The route as an interstitial has doubts, which its own record lists."]}, "run_times": ["r²SCAN relaxation of the perfect supercell, in our DFT code (120 atoms): 214 s on 16 vCPUs (AMD EPYC).", "r²SCAN single points at the full cutoff, on the fine mesh with a search for lower electronic states, and on the coarse mesh, in our DFT code, 2 runs (120 atoms): 1,021 to 1,695 s each on 16 vCPUs (AMD EPYC).", "single points in PBEsol, RPBE, optB86b-vdW, in our DFT code, 2 runs (120 atoms): 202 to 598 s each on 8 vCPUs (AMD EPYC, Intel Xeon).", "relaxations of a reference crystal or molecule in each functional, in our DFT code, 6 runs (1 to 30 atoms): 5 to 105 s each on 8 vCPUs (AMD EPYC, Intel Xeon).", "a search for single sites' forms with the learned potential PET-OMat-S 1.0, which only proposes structures (120 atoms): 154 s on 4 vCPUs (AMD EPYC).", "r²SCAN relaxations of one site, in our DFT code (120 atoms): 1,108 s on 8 vCPUs (AMD EPYC).", "a search for forms and paths with the learned potential PET-OMat-S 1.0, which only proposes structures (121 atoms): 938 s on 8 vCPUs (Intel Xeon).", "a stretch of the search for the lowest path, which is many r²SCAN relaxations and elastic bands, in our DFT code, 9 runs (121 atoms): 2,736 to 4,152 s each on 16 vCPUs (AMD EPYC, Intel Xeon).", "a stretch of the search for the lowest path, which is many r²SCAN relaxations and elastic bands, in our DFT code (121 atoms): 459 s on one H100.", "r²SCAN single points at the full cutoff, on the fine mesh with a search for lower electronic states, and on the coarse mesh, in our DFT code, 5 runs (121 atoms): 48 to 60 s each on one H100.", "single points in PBEsol, RPBE, optB86b-vdW, in our DFT code (121 atoms): 35 s on one H100."]}